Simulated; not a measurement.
{"formula": "Mg2Pt3Sn2", "space_group": "R3m", "property": "optical response and colour of a metal", "method": {"name": "r²SCAN", "program": "dft", "known_error": "In our tests on 21 metals, its reflectance near 633 nm missed the measured one by 4 percentage points in the median, but by 19 to 28 in copper, TiN and AuAl₂, and in an earlier test by 38 in VN."}, "notes": ["The spectrum is that of independent particles, without local fields or spin–orbit coupling. The free electrons' damping isn't calculated, but taken as 0.1 eV. The transitions between bands are smeared by 0.1 eV, and their lifetimes, which would smooth peaks and dips, are left out.", "A reflectance is a flat surface's at normal incidence, and the colour is that of its mirror reflection in daylight. They and ε are means over polarisations. The film is free-standing and has that mean ε, and the sunlight is AM1.5G. The sphere is far smaller than the wavelength, and a value for a range is a mean over photon energy. The dip is the lowest clear local minimum from 390 to 750 nm, and its place is only rough.", "The lowest plasmon is taken as the first energy at which ε₁ rises through zero with an ε₂ under 2, or under 5 if that zero is sharp. The strongest peak of energy loss can lie far higher. Over 8 eV ε₁ often grazes zero, so the plasmon can be many eV wide, and another zero could have counted. Its energy hasn't been tested against measurement."], "structure": {"cell": {"a": 4.511, "c": 22.011}, "sites": [["Mg", "3a", 0, 0, 0], ["Mg", "3a", 0, 0, 0.4924], ["Pt", "3a", 0, 0, 0.1224], ["Pt", "3a", 0, 0, 0.6214], ["Pt", "3a", 0, 0, 0.8707], ["Sn", "3a", 0, 0, 0.2496], ["Sn", "3a", 0, 0, 0.7438]], "relaxed_in": "r²SCAN", "starting_structure": "a calculated one from the Open Quantum Materials Database"}, "values": {"unscreened_plasma_energy_of_free_electrons_eV": 5.3, "least_unscreened_plasma_energy_over_polarisations_eV": 4.74, "polarisation_of_plasmon_and_onset": "across c", "lowest_plasmon_eV": 15.42, "interband_onset_eV": null, "reflectance_percent": {"450 nm": 39, "550 nm": 54, "633 nm": 61, "650 nm": 62}, "permittivity_at_633_nm": {"ε1": -7.3, "ε2": 13}, "dip_in_reflectance": {"wavelength_nm": 460, "reflectance_percent": 38}, "interband_ε2": {"0.5 eV": 80, "0.75 eV": 43, "1 eV": 28, "1.25 eV": 20, "1.5 eV": 19, "2 eV": 13, "3 eV": 10, "5 eV": 6.7}, "plasmonic_quality_−ε1/ε2_at_633_nm": 0.55, "colour_CIELAB": {"L*": 78, "a*": 2, "b*": 15, "C*": 15}, "sunlight_absorbed_by_an_opaque_piece_percent": 37, "daylight_through_a_10_nm_film_percent": 38, "width_of_hyperbolic_range_eV": 0.0, "absorption_of_a_small_sphere_in_water_um2_per_um3": {"400 to 700 nm": 23, "700 to 1350 nm": 5.4}, "mean_interband_ε2_from_800_to_2500_nm": 35}, "ground_state": {"method": "r²SCAN", "program": "dft", "energy_above_hull_meV_per_atom": 42, "magnetic_order": "none"}, "notes_on_the_results": {"notes": ["The free electrons' plasma energy is 5.30 eV (5.6 across c and 4.7 along c). The plasmon is given for light polarised across c, where the crystal conducts best. That polarisation's ε₁ first rises through zero at 2.56 eV, but with an ε₂ of 8.0 that is too damped to count as a plasmon. The lowest zero that is sharp, or has little loss, is the plasmon at 15.42 eV.", "Up to 8 eV, the mean ε₂ of the transitions between bands has a local peak of 12 at 3.3 eV. For light polarised across c, the ε₂ of the transitions between bands is already over 1 at 0.3 eV, the lowest energy that is looked at, so no onset is given. A clear window, in which it stays under 1 just above the plasmon, is looked for only where the plasmon lies under 5 eV.", "At 633 nm, depending on the polarisation, it reflects 60% across c and 62% along c, a contrast of 2 points.", "Between 0.5 and 5 eV, a small sphere of it in water absorbs with its most prominent peak at 2.48 eV, where its cross-section for each volume is 29 μm² per μm³ and ε is −1.0 + 7.9i for the polarisation that absorbs most. By 5 eV that cross-section has risen further, to 65. The sphere's plasmon needs ε₁ near −3.5 and a small ε₂.", "From 5.67 eV to 6.47 eV, ε₁ is negative for one polarisation and positive for another, and that is the widest of several such stretches. But to count as hyperbolic it has to be larger in size than ε₂ in both, and no such range is 0.05 eV wide. Within that stretch it comes nearest at 6.12 eV, where ε is −0.41 + 5.2i across c and 0.44 + 5.5i along c."]}, "run_times": {"this_property": ["r²SCAN single point with independent-particle optics (7 atoms, 500 k-points, 106 bands, k·p interpolation between the k-points): 80 s on 4 vCPUs (AMD EPYC)."]}}